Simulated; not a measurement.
{"formula": "SrGe(PO4)2", "space_group": "C2/c", "property": "Seebeck coefficient against doping and temperature", "of": {"carriers": "holes"}, "method": {"name": "Boltzmann equation at a constant relaxation time, on HSE06's bands with spin–orbit coupling, as our own script fitted them to its levels and r²SCAN's", "program": "The DFT code and BoltzTraP2 26.3.1", "known_error": "In our only tests with gaps over 1 eV in r²SCAN, on three oxides and TiCoSb, whose gaps reach 2.2 eV, it fell short of all 14 measured coefficients, typically by a third."}, "notes": ["BoltzTraP2 interpolated the bands from 178 k-points that symmetry leaves distinct, and misses further points near the edges by about 2 meV.", "Each mass is that of one parabolic band with as many holes and the same conductivity or Seebeck coefficient.", "The values without an axis are for grains of all orientations side by side. In so low a symmetry the axes are the conductivity's principal ones, which are found anew at each doping and temperature.", "While one sign of carrier conducts, the coefficient depends on how the relaxation time changes with energy, and not on its length. The second set of values has scattering in proportion to the density of states, which in doped crystals missed measurements by more, nearly always falling short, and sometimes had the wrong sign.", "Doping only moves the Fermi level in the static crystal's bands, which is crude at 10²¹ per cm³. Phonon drag and polarons are left out, and whether the crystal can be so doped or so heated isn't calculated.", "The remaining notes are on the crystal's structure and ground state.", "The gap in r²SCAN is typically 20 to 30% too narrow, by our tests."], "caution": "Some of these results are doubtful; see the notes after them.", "structure": {"cell": {"a": 16.241, "b": 5.077, "c": 7.898, "beta": 115.28}, "sites": [["Sr", "4e", 0, 0.6979, 0.25], ["Ge", "4c", 0.25, 0.25, 0], ["P", "8f", 0.1473, 0.2411, 0.263], ["O", "8f", 0.0524, 0.2731, 0.1097], ["O", "8f", 0.1505, 0.0219, 0.8683], ["O", "8f", 0.1645, 0.4723, 0.404], ["O", "8f", 0.2252, 0.2345, 0.2043]], "relaxed_in": "r²SCAN", "starting_structure": "a measured one from the Crystallography Open Database"}, "values": {"net_doping_per_cm3": [1e+18, 1e+19, 1e+20, 1e+21], "seebeck_coefficient_microvolt_per_K": {"300 K": [620, 422, 232, 96], "600 K": [724, 526, 331, 152], "900 K": [773, 575, 378, 186]}, "seebeck_coefficient_with_scattering_by_density_of_states_microvolt_per_K": {"300 K": [553, 356, 167, 38], "600 K": [650, 452, 257, 91], "900 K": [708, 510, 313, 130]}, "seebeck_coefficient_by_axis_microvolt_per_K": {"best conducting": {"300 K": [618, 420, 230, 88], "600 K": [713, 515, 319, 136], "900 K": [789, 590, 393, 200]}, "second": {"300 K": [627, 430, 241, 110], "600 K": [742, 544, 348, 168], "900 K": [757, 558, 361, 168]}, "third": {"300 K": [594, 396, 203, 49], "600 K": [695, 497, 302, 147], "900 K": [781, 583, 388, 216]}}, "conductivity_over_relaxation_time_1e18_per_ohm_m_s": {"300 K": [0.014, 0.14, 1.4, 12], "600 K": [0.012, 0.12, 1.1, 10], "900 K": [0.0095, 0.095, 0.94, 8.6]}, "conductivity_over_relaxation_time_by_axis_1e18_per_ohm_m_s": {"best conducting": {"300 K": [0.022, 0.22, 2.1, 18], "600 K": [0.018, 0.18, 1.7, 15], "900 K": [0.014, 0.14, 1.4, 13]}, "second": {"300 K": [0.016, 0.16, 1.6, 16], "600 K": [0.015, 0.15, 1.5, 15], "900 K": [0.013, 0.13, 1.3, 12]}, "third": {"300 K": [0.0032, 0.032, 0.31, 1.6], "600 K": [0.0021, 0.021, 0.2, 1.5], "900 K": [0.0016, 0.016, 0.16, 1.4]}}, "fermi_level_below_the_valence_band_top_eV": {"300 K": [-0.12, -0.06, 0.01, 0.12], "600 K": [-0.3, -0.19, -0.06, 0.09], "900 K": [-0.52, -0.34, -0.16, 0.04]}, "conductivity_mass_in_electron_masses": {"300 K": [2.0, 2.1, 2.1, 2.4], "600 K": [2.4, 2.4, 2.5, 2.7], "900 K": [3.0, 3.0, 3.0, 3.3]}, "seebeck_mass_in_electron_masses": {"300 K": [2.7, 2.7, 2.7, 3.4], "600 K": [3.0, 3.0, 3.0, 3.1], "900 K": [2.9, 2.9, 2.9, 2.8]}, "highest_power_factor_over_relaxation_time_1e10_W_per_m_K2_s": {"300 K": 11, "600 K": 24, "900 K": 30}, "doping_at_that_power_factor_per_cm3": {"300 K": 9e+20, "600 K": 9e+20, "900 K": 1e+21}, "seebeck_coefficient_at_that_power_factor_microvolt_per_K": {"300 K": 101, "600 K": 160, "900 K": 186}, "gap_of_these_bands_eV": 6.5}, "ground_state": {"method": "r²SCAN", "program": "dft", "energy_above_hull_meV_per_atom": 0, "magnetic_order": "none"}, "notes_on_the_results": {"notes": ["The bands are r²SCAN's, corrected by a fit to HSE06's own levels at 37 k-points. Near the edges the fit misses a point that is left out of it by about 3 meV, on average.", "The bands have a gap of 6.50 eV, against a gap of 5.30 eV in r²SCAN with spin–orbit coupling.", "Within 0.3 eV of their top, the valence bands have maxima at the zone-boundary point k = (1, 0, 0) (one valley) and at the zone-boundary point k = (0, 0, 0.5) (one valley, 0.09 eV lower). Here k is in the reciprocal axes of the conventional cell. Valleys with a barrier of under 15 meV between them count as one.", "The highest power factor is sought among the dopings of 10¹⁷ to 10²¹ per cm³ that give the coefficient the carriers' own sign, and leave the Fermi level within 0.5 eV of the gap. At 900 K it is still rising at one of those limits."]}, "run_times": {"this_property": ["r²SCAN+SOC single point with band energies, 5 runs (24 atoms, 36 k-points): from 18 s (bands at 7 k-points) to 44 s (bands at 66 k-points) on 16 vCPUs (AMD EPYC), summing to 3.0 min.", "Gaussian-process model of a hybrid's correction to the bands, 3 runs: 2 s each on 4 vCPUs (AMD EPYC), summing to 6 s.", "HSE06+SOC single point with band energies, 3 runs (24 atoms, 16 k-points, light settings): from 66 s (bands at 9 k-points) to 77 s (bands at 12 k-points) on 32 vCPUs (AMD EPYC), summing to 3.6 min.", "BoltzTraP2, band interpolation and Boltzmann transport (24 atoms, 14 bands, 178 irreducible k-points): 6 s on 4 vCPUs (AMD EPYC).", "BoltzTraP2, band interpolation and search for valleys (24 atoms, 14 bands, 178 irreducible k-points): 3 s on 4 vCPUs (AMD EPYC).", "Together these used 2.7 vCPU-hours."]}}